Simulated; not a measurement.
{"formula": "Mg2Rh", "space_group": "I4/mmm", "property": "Raman spectrum", "method": {"name": "harmonic modes at Γ, from force constants by perturbation theory in r²SCAN", "program": "The DFT code, with our own scripts for the modes and their symmetries", "known_error": "In our tests on 8 metals, half of 23 measured Raman lines were met within 2.1%, but three were 13 to 15% off."}, "notes": ["The lines' areas aren't calculated.", "The k-points can move a metal's low modes far: in our tests a denser mesh raised one by half in one metal, and made a large imaginary one real in another."], "caution": "Some of these results are doubtful; see the notes after them.", "values": {"lines_allowed_by_symmetry": 2, "strongest_line_cm-1": null, "strongest_line_percent_of_area": null, "strongest_line_efficiency_1e-9_per_cm_per_sr": null, "total_efficiency_1e-9_per_cm_per_sr": null, "lines": [{"frequency_cm-1": 249, "symmetry": "Eg", "kinetic_energy_and_motion": "Mg 100%"}, {"frequency_cm-1": 337, "symmetry": "A1g", "kinetic_energy_and_motion": "Mg 100%"}], "optical_modes_by_where_symmetry_allows_them": {"Raman": "A1g + Eg", "infrared": "A2u + Eu"}}, "structure": {"cell": {"a": 3.184, "c": 9.988}, "sites": [["Mg", "4e", 0, 0, 0.3563], ["Rh", "2a", 0, 0, 0]], "relaxed_in": "r²SCAN", "starting_structure": "a calculated one from the Materials Project"}, "ground_state": {"method": "r²SCAN", "program": "dft", "energy_above_hull_meV_per_atom": 0, "magnetic_order": "none"}, "notes_on_the_results": {"notes": ["In r²SCAN the crystal has no gap, so any laser would be in resonance.", "A separate calculation of its harmonic spectrum, by frozen waves, found no imaginary mode at its own wavevectors."]}, "run_times": {"this_property": ["r²SCAN DFPT Γ-point phonons with their ground state (3 atoms, 3,969 k-points): 83 s on 16 vCPUs (AMD EPYC)."]}}